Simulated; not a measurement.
{"formula": "MgNiRuGe", "space_group": "F-43m", "property": "Mössbauer parameters", "of": {"nucleus": "99Ru"}, "method": {"name": "r²SCAN", "program": "dft", "known_error": "In our tests its isomer shifts missed 11 measured ones by 0.06 mm/s on average, of a range of 1.9."}, "notes": ["The parameters are for atoms at rest. Velocities are for the γ ray of 89.4 keV.", "The isomer shift is against Ru metal, from the density at the nucleus by a straight line that is fitted to the measured shifts of 11 sites. Four of those are complex ions, which we calculated in salts of our own choice."], "values": {"sites": {"Ru": {"isomer_shift_mm_per_s": -0.56, "quadrupole_coupling_mm_per_s": 0}}}, "structure": {"cell": {"a": 5.946}, "sites": [["Mg", "4a", 0, 0, 0], ["Ni", "4c", 0.25, 0.25, 0.25], ["Ru", "4d", 0.75, 0.75, 0.75], ["Ge", "4b", 0.5, 0.5, 0.5]], "relaxed_in": "r²SCAN", "starting_structure": "a calculated one from the Open Quantum Materials Database"}, "ground_state": {"method": "r²SCAN", "program": "dft", "energy_above_hull_meV_per_atom": 110, "magnetic_order": "none"}, "notes_on_the_results": {"notes": ["By Löwdin's projections, Ru's d orbitals hold 7.89 electrons. These counts move charge from anions to cations, so they compare only between sites with like neighbours, and to about 0.03 electron."]}, "run_times": {"this_property": ["r²SCAN single point with electric field gradients, 2 runs (4 atoms): 18 s (20×20×20 k-mesh) and 32 s (27×27×27 k-mesh) on 4 vCPUs (Intel Xeon).", "r²SCAN single point (4 atoms, 16×16×16 k-mesh): 13 s on 4 vCPUs (AMD EPYC).", "Together these used 4.2 vCPU-minutes."]}}